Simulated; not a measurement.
{"formula": "Bi2Ti2O7", "space_group": "Ima2", "property": "relaxed structure and formation energy", "method": {"name": "r²SCAN", "program": "dft", "known_error": "On oxides and halides in our tests, it missed measured formation enthalpies by 0.07 eV per atom and volumes by 1% on average. Its competing phases and elements may have used any of our builds. Put on one zero, their energies agreed within 0.13 meV per atom in nine of ten, but about one magnetic run in fifty ended in another state."}, "notes": ["The values with spin–orbit coupling rest on a further run, with no atom moved. All the others leave it out. In our tests on four compounds of Pb, formation energies lay 0.12 eV per atom below measured enthalpies on average without the coupling, and 0.03 below with it.", "The hull is built from a list of measured and predicted phases of these elements, in the same method. Most of those were relaxed by a learned potential and then loosely by DFT, which in a few left the potential's cell as it was.", "In our tests the cohesive energies of 22 transition metals missed by 0.4 eV per atom on average, and a compound carries its elements' errors in proportion.", "Without spin–orbit coupling, which lowers free atoms of Tl, Pb, Bi and Po, the cohesive energy is too high.", "A label such as Bi1 counts that element's sites, in the structure's order.", "The formation energy is relative to rhombohedral Bi, ω-Ti (lower in r²SCAN than its usual form) and O₂ molecules.", "With spin–orbit coupling a gap in r²SCAN is usually too narrow, so it needn't be nearer the real one than the gap without."], "structure": {"cell": {"a": 7.38, "b": 10.235, "c": 7.584}, "sites": [["Bi", "4a", 0, 0, 0], ["Bi", "4b", 0.25, 0.2062, 0.3333], ["Ti", "4a", 0, 0, 0.5672], ["Ti", "4b", 0.25, 0.7384, 0.8], ["O", "4b", 0.25, 0.0677, 0.5544], ["O", "4b", 0.25, 0.1322, 0.0053], ["O", "4b", 0.25, 0.6707, 0.5798], ["O", "8c", 0.0515, 0.6334, 0.891], ["O", "8c", 0.065, 0.6185, 0.2645]], "relaxed_in": "r²SCAN", "before_relaxation": {"source": "a calculated one from the Alexandria database", "space_group": "Pna2_1", "cell": {"a": 7.421, "b": 10.49, "c": 7.52}, "sites": [["Bi", "4a", 0.0338, 0.0316, 0], ["Bi", "4a", 0.2255, 0.7383, 0.1748], ["Ti", "4a", 0.0079, 0.4891, 0.9647], ["Ti", "4a", 0.2398, 0.7613, 0.7272], ["O", "4a", 0.0034, 0.575, 0.234], ["O", "4a", 0.0115, 0.1849, 0.2125], ["O", "4a", 0.0125, 0.1207, 0.7103], ["O", "4a", 0.1717, 0.6352, 0.9224], ["O", "4a", 0.1901, 0.6217, 0.5442], ["O", "4a", 0.2031, 0.3852, 0.0463], ["O", "4a", 0.2089, 0.3756, 0.4286]]}}, "values": {"formation_energy_eV_per_atom": -2.415, "energy_above_hull_meV_per_atom": 18, "cohesive_energy_eV_per_atom": 5.49, "band_gap_eV": 2.95, "gap_is_direct": false, "least_direct_gap_eV": 3.02, "density_g_per_cm3": 7.25, "volume_Å3_per_atom": 13.02, "magnetic_order": "none", "formation_energy_with_spin_orbit_eV_per_atom": -2.329, "band_gap_with_spin_orbit_eV": 2.75, "least_direct_gap_with_spin_orbit_eV": 2.91, "dimensions_of_bonding": 3, "is_polar": true, "nearest_neighbours_Å": {"Ti–O": 1.81, "Bi–O": 2.11}, "neighbours": {"Bi1": "6 O (2 at 2.21, 2 at 2.29 and 2 at 2.61 Å)", "Bi2": "7 O (5 at 2.11 to 2.60 and 2 at 2.98 Å) [1 more O at 3.14 Å]", "Ti1": "6 O (2 at 1.95, 2 at 1.97 and 2 at 1.99 Å) [TiO₆ octahedron, angles 82 to 93°]", "Ti2": "6 O (5 at 1.81 to 2.02 and 1 at 2.32 Å) [TiO₆ octahedron, uneven bonds, angles 80 to 99°]", "O1 and O4": "2 Ti at 1.94 to 1.97 Å (138 to 141° apart) and 1 Bi at 2.20 to 2.39 Å", "O2": "4 Bi (1 at 2.11, 2 at 2.29 and 1 at 2.60 Å)", "O3": "2 Ti at 1.81 and 2.32 Å (134° apart) and 2 Bi at 2.61 Å", "O5": "2 Ti at 1.99 and 2.02 Å and 2 Bi at 2.21 and 2.98 Å"}, "shortest_distances_of_other_pairs_Å": {"Bi–Ti": 3.28, "Ti–Ti": 3.67, "Bi–Bi": 3.69}, "lowest_mixture_of_other_formulas": [{"formula": "Bi4Ti3O12", "space_group": "Aea2", "share_of_atoms": 0.691, "formation_energy_eV_per_atom": -2.29, "structure_is_from": "the Materials Project"}, {"formula": "Bi2Ti4O11", "space_group": "C2/c", "share_of_atoms": 0.309, "formation_energy_eV_per_atom": -2.752, "structure_is_from": "the Materials Project"}], "energy_above_that_mixture_meV_per_atom": 18}, "measured": ["Measured on Bi2Ti2O7 (pyrochlore, Fd-3m): band gap 2.8 eV (approximate).", "Measured on Bi2Ti2O7 (Fd-3m): band gap 2.9 eV (powder).", "Measured on Bi2Ti2O7 (Fd-3m): band gap 3.0 eV."], "notes_on_the_results": {"notes": ["DFT reaches this structure both by itself and after a learned potential has taken the relaxation's first steps. No distortion of lower symmetry was looked for, except any that an order of spins or orbitals brings, so the crystal may be unstable against one.", "The crystal's relaxation began in space group Pna2_1 with 44 atoms in the primitive cell, and ended within 0.03 Å of the higher symmetry of space group Ima2.", "Through its 6 O, Bi1 shares edges with 4 Bi and 3 Ti, and corners with 2 Bi (Bi–O–Bi 101°) and 2 Ti. Through its 7 O, Bi2 shares edges with 2 Bi and 4 Ti, and corners with 4 Bi and 2 Ti. Through its 6 O, Ti1 shares edges with 3 Bi, and corners with 2 Bi and 6 Ti (Ti–O–Ti 135 to 141°). Through its 6 O, Ti2 shares edges with 4 Bi, and corners with 2 Bi and 6 Ti (Ti–O–Ti 134 to 141°).", "Another structure of this formula, one from the Materials Project in space group Pna2_1, is level with the crystal, and has nearly the same volume.", "No moments survive from a start with parallel spins.", "The band gap is indirect, from the zone-boundary point k = (0, 1, 0) to a point near k = (0.33, 0, 0). The least direct gap lies at the zone-boundary point k = (0, 1, 0). Here k is in the reciprocal axes of the conventional cell.", "Without spin–orbit coupling, a wide gap in r²SCAN of an oxide of Bi is typically within about 10% of the measured edge of absorption."]}, "run_times": {"relaxation_and_ground_state": ["The learned potential PET-MAD, first guess at the structure, which DFT may not use (44 atoms): 17 s on 4 vCPUs (Intel Xeon).", "r²SCAN single point, 2 runs (44 atoms, 3×3×3 k-mesh, spin-polarised): 32 to 35 s each on 16 vCPUs (AMD EPYC).", "r²SCAN single point, 3 runs (22 atoms): from 14 s (3×3×3 k-mesh) to 32 s (5×5×5 k-mesh) on 4 vCPUs (AMD EPYC), summing to 74 s.", "r²SCAN relaxation, 4 runs (44 atoms): from 33 s (3×3×3 k-mesh, 7 steps) to 56 s (3×3×3 k-mesh, 8 steps) on 16 vCPUs (AMD EPYC), summing to 3.0 min.", "r²SCAN relaxation (22 atoms, 3×3×3 k-mesh, 2 steps): 18 s on 4 vCPUs (AMD EPYC).", "r²SCAN single point with band energies (22 atoms, 3×3×3 k-mesh, bands at 56 k-points): 17 s on 16 vCPUs (AMD EPYC).", "r²SCAN single point with band energies (22 atoms, 3×3×3 k-mesh, bands at 11 k-points): 18 s on 4 vCPUs (AMD EPYC).", "r²SCAN+SOC single point with band energies, 2 runs (22 atoms, 3×3×3 k-mesh): 21 s (with a search for the band edges over many further k-points) and 28 s (bands at 12 k-points) on 16 vCPUs (AMD EPYC).", "Together these used 92 vCPU-minutes."]}}